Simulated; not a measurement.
{"formula": "Rb2Hg2PdBr2Cl6", "space_group": "C2/m", "property": "relaxed structure and formation energy", "method": {"name": "r²SCAN+rVV10", "program": "dft"}, "notes": ["A learned potential took the relaxation's first steps, and DFT finished it. No distortion of lower symmetry was looked for, except any that an order of spins or orbitals brings, so the crystal may be unstable against one.", "The values with spin–orbit coupling rest on a further run, with no atom moved. All the others leave it out.", "The hull is built from a list of measured and predicted phases of these elements, in the same method. Most of those were relaxed by a learned potential and then loosely by DFT, which in a few left the potential's cell as it was.", "In our tests the cohesive energies of 22 transition metals missed by 0.4 eV per atom on average, and a compound carries its elements' errors in proportion.", "A label such as Cl1 counts that element's sites, in the structure's order.", "Our list of phases has no other structure of this formula, so none was compared.", "In our tests on compounds of Rh, Ir, Pd, Pt or Au with oxygen or a halogen, the gap in r²SCAN+rVV10 was typically 30 to 50% narrower than HSE06's, which may itself be too wide."], "structure": {"cell": {"a": 11.573, "b": 6.724, "c": 9.838, "beta": 108.91}, "sites": [["Rb", "4i", 0.3901, 0, 0.1601], ["Hg", "4i", 0.1287, 0, 0.3986], ["Pd", "2a", 0, 0, 0], ["Br", "4i", 0.353, 0, 0.5056], ["Cl", "4i", 0.0863, 0, 0.694], ["Cl", "8j", 0.1305, 0.2402, 0.1351]], "relaxed_in": "r²SCAN+rVV10", "before_relaxation": {"source": "a calculated one from the Open Quantum Materials Database", "space_group": "C2/m", "cell": {"a": 11.752, "b": 6.947, "c": 10.132, "beta": 108.5}, "sites": [["Rb", "4i", 0.3901, 0, 0.1588], ["Hg", "4i", 0.1294, 0, 0.3945], ["Pd", "2a", 0, 0, 0], ["Br", "4i", 0.3512, 0, 0.5019], ["Cl", "4i", 0.0834, 0, 0.691], ["Cl", "8j", 0.1281, 0.2356, 0.1322]]}}, "values": {"formation_energy_eV_per_atom": -1.244, "energy_above_hull_meV_per_atom": 0, "cohesive_energy_eV_per_atom": 2.66, "band_gap_eV": 1.99, "gap_is_direct": false, "least_direct_gap_eV": 2.01, "density_g_per_cm3": 4.82, "volume_Å3_per_atom": 27.86, "magnetic_order": "none", "formation_energy_with_spin_orbit_eV_per_atom": -1.241, "band_gap_with_spin_orbit_eV": 1.92, "least_direct_gap_with_spin_orbit_eV": 1.94, "dimensions_of_bonding": 3, "is_polar": false, "nearest_neighbours_Å": {"Pd–Cl": 2.31, "Hg–Cl": 2.36, "Hg–Br": 2.46, "Rb–Cl": 3.33}, "neighbours": {"Rb": "8 Cl at 3.33 to 3.63 Å and 2 Br at 3.56 and 3.65 Å", "Hg": "4 Cl (1 at 2.36, 2 at 3.06 and 1 at 3.10 Å) and 1 Br at 2.46 Å", "Pd": "4 Cl at 2.31 Å [PdCl₄ square]", "Br": "1 Hg at 2.46 Å and 2 Rb at 3.56 and 3.65 Å", "Cl1": "2 Hg at 2.36 and 3.10 Å (96° apart) and 2 Rb at 3.63 Å", "Cl2": "1 Pd at 2.31 Å, 1 Hg at 3.06 Å and 3 Rb (1 at 3.33, 1 at 3.35 and 1 at 3.36 Å)"}, "shortest_distances_of_other_pairs_Å": {"Hg–Pd": 3.72}, "lowest_mixture_of_other_formulas": [{"formula": "Rb2Hg2PdCl8", "space_group": "C2/m", "share_of_atoms": 0.75, "formation_energy_eV_per_atom": -1.317, "structure_is_from": "the Materials Project"}, {"formula": "Rb2Hg2PdBr8", "space_group": "C2/m", "share_of_atoms": 0.25, "formation_energy_eV_per_atom": -0.995, "structure_is_from": "the Materials Project"}], "energy_above_that_mixture_meV_per_atom": -7}, "notes_on_the_results": {"notes": ["Through its 1 Br and 4 Cl, Hg shares edges with 1 Hg and 1 Pd. Through its 4 Cl, Pd shares edges with 2 Hg. That count leaves out Rb.", "The formation energy is relative to bcc Rb, solid Hg, fcc Pd (ferromagnetic in r²SCAN+rVV10, unlike the real metal; the moments lower that metal by about 10 meV per Pd atom), solid Br₂ and Cl₂ molecules.", "No moments survive from a start with parallel spins.", "The band gap is indirect, from the zone-boundary point k = (0.5, 0.5, 0) to a point near k = (0.17, 0.5, 0). At their nearest, the two edges' k-points lie 0.19 Å⁻¹ apart. The least direct gap lies at a point near k = (0.31, 0.5, −0.05). Here k is in the reciprocal axes of the conventional cell."], "on_the_method": {"known_error": "On compounds with a large volume per atom in our tests, it missed measured formation enthalpies by 0.06 eV per atom and volumes by 1.7% on average. Its competing phases and elements may have used any of our builds. Put on one zero, their energies agreed within 0.13 meV per atom in nine of ten, but about one magnetic run in fifty ended in another state."}}, "run_times": {"relaxation_and_ground_state": ["The learned potential PET-MAD, first guess at the structure, which DFT may not use (13 atoms): 8 s on 4 vCPUs (AMD EPYC).", "r²SCAN+rVV10 single point, 2 runs (13 atoms): 8 s (18 k-points) and 22 s (24 k-points, spin-polarised) on 4 vCPUs (Intel Xeon).", "r²SCAN+rVV10 single point (13 atoms, 120 k-points): 18 s on 16 vCPUs (Intel Xeon).", "r²SCAN+rVV10 relaxation (13 atoms, 24 k-points, 7 steps): 14 s on 16 vCPUs (Intel Xeon).", "r²SCAN+rVV10 single point with band energies, 2 runs (13 atoms, 24 k-points): 7 s (bands at 63 k-points) and 11 s (bands at 59 k-points) on 16 vCPUs (Intel Xeon).", "r²SCAN+rVV10 single point with band energies (13 atoms, 24 k-points, bands at 15 k-points): 22 s on 4 vCPUs (Intel Xeon).", "r²SCAN+rVV10+SOC single point with band energies (13 atoms, 18 k-points, bands at 13 k-points): 12 s on 16 vCPUs (Intel Xeon).", "Together these used 21 vCPU-minutes."]}}